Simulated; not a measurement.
{"formula": "CsZnVCl6", "space_group": "C2", "property": "electric field gradients and quadrupole couplings", "method": {"name": "r²SCAN+U+rVV10 (U = 1 eV on V)", "program": "dft", "known_error": "In our tests on 74 crystals, none a known magnet or with a U, 83 quadrupole couplings lay typically 10% from the measured ones, but small ones can be far off, and in four salts with nearly degenerate d orbitals Fe's Mössbauer splittings were mostly 1.6 to 3 times too large."}, "notes": ["The gradients are for atoms at rest. Vzz is the tensor's principal value of largest size. A coupling is the size of eQVzz/h, for the isotope's tabulated quadrupole moment Q (Stone, IAEA, INDC(NDS)-0833, 2021). A site's number counts its element's sites in the structure's order.", "The gradients are those of the magnetic state, whose order, uneven filling of the orbitals or slight distortion can give a site a gradient or an asymmetry that the structure's symmetry forbids. Where it makes a site's atoms differ, the largest is given. An NQR line leaves out the hyperfine field of that order, which would split it.", "The remaining notes are on the crystal's structure and ground state.", "In our tests on five chlorides and bromides, the gap in r²SCAN with a U was up to 1.5 eV too narrow.", "r²SCAN+U+rVV10 can choose the wrong magnetic order, or give one to a crystal that really has none.", "With a U, an order of the d orbitals can distort a crystal far more than it really does."], "caution": "Some of these results are doubtful; see the notes after them.", "values": {"sites": {"Cs": {"Vzz_1e21_V_per_m2": -8.39, "asymmetry": 0.05, "isotope": "133Cs", "quadrupole_coupling_size_MHz": 0.696, "highest_NQR_line_MHz": 0.149}, "Zn": {"Vzz_1e21_V_per_m2": 1.08, "asymmetry": 0.13, "isotope": "67Zn", "quadrupole_coupling_size_MHz": 3.19, "highest_NQR_line_MHz": 0.953}, "V": {"Vzz_1e21_V_per_m2": 6.64, "asymmetry": 0.88, "isotope": "51V", "quadrupole_coupling_size_MHz": 8.34, "highest_NQR_line_MHz": 1.64}, "Cl1": {"Vzz_1e21_V_per_m2": -9.0, "asymmetry": 0.65, "Vzz_axis": "at 90° to its shortest bond (to V)", "isotope": "35Cl", "quadrupole_coupling_size_MHz": 17.8, "highest_NQR_line_MHz": 9.49}, "Cl2": {"Vzz_1e21_V_per_m2": -7.23, "asymmetry": 0.84, "Vzz_axis": "at 89° to its shortest bond (to V)", "isotope": "35Cl", "quadrupole_coupling_size_MHz": 14.3, "highest_NQR_line_MHz": 7.93}, "Cl3": {"Vzz_1e21_V_per_m2": -8.79, "asymmetry": 0.59, "Vzz_axis": "at 88° to its shortest bond (to V)", "isotope": "35Cl", "quadrupole_coupling_size_MHz": 17.4, "highest_NQR_line_MHz": 9.18}}}, "structure": {"cell": {"a": 6.295, "b": 10.832, "c": 7.776, "beta": 90.59}, "sites": [["Cs", "2a", 0, 0, 0], ["Zn", "2b", 0, 0.3309, 0.5], ["V", "2b", 0, 0.6671, 0.5], ["Cl", "4c", 0.1252, 0.5015, 0.6798], ["Cl", "4c", 0.1786, 0.8114, 0.6786], ["Cl", "4c", 0.1883, 0.1801, 0.6759]], "relaxed_in": "r²SCAN+U+rVV10 (U = 1 eV on V)", "starting_structure": "a calculated one from the Alexandria database"}, "ground_state": {"method": "r²SCAN+U+rVV10", "program": "dft", "energy_above_hull_meV_per_atom": 46, "magnetic_order": "antiferromagnetic"}, "notes_on_the_results": {"notes": ["By Löwdin's projections, Cl1's p orbital along the axis of Vzz holds 1.94 electrons, and the two across it 1.80 each on average; Cl2's p orbital along the axis of Vzz holds 1.92 electrons, and the two across it 1.80 each on average; Cl3's p orbital along the axis of Vzz holds 1.94 electrons, and the two across it 1.80 each on average. These counts move charge from anions to cations, so they compare only between sites with like neighbours, and to about 0.03 electron. In our tests an imbalance of under 0.2 electron followed the gradient poorly.", "Where the asymmetry is near 1, Vzz's sign and axis say little.", "The remaining notes are on the crystal's structure and ground state.", "The crystal's relaxation began in space group P312 with 9 atoms in the primitive cell, and didn't keep that symmetry.", "The electrons with a U may settle in several states, and this is the lowest that a search found in this cell."]}, "run_times": {"this_property": ["r²SCAN+U+rVV10 single point with electric field gradients (18 atoms, 72 k-points, spin-polarised): 2.5 min on 16 vCPUs (Intel Xeon).", "r²SCAN+U+rVV10 single point (18 atoms, 72 k-points, spin-polarised): 2.2 min on 16 vCPUs (Intel Xeon).", "Together these used 74 vCPU-minutes."]}}